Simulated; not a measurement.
{"formula": "Li2CN2", "space_group": "I4/mmm", "property": "relaxed structure and formation energy", "method": {"name": "r²SCAN", "program": "dft", "known_error": "On compounds other than oxides and halides in our tests, it missed measured formation enthalpies by 0.06 eV per atom and volumes by 1.6% on average. Its competing phases and elements may have used any of our builds. Put on one zero, their energies agreed within 0.13 meV per atom in nine of ten, but about one magnetic run in fifty ended in another state."}, "notes": ["A learned potential took the relaxation's first steps, and DFT finished it. No distortion of lower symmetry was looked for, except any that an order of spins or orbitals brings, so the crystal may be unstable against one.", "The hull is built from a list of measured and predicted phases of these elements, in the same method. Most of those were relaxed by a learned potential and then loosely by DFT, which in a few left the potential's cell as it was.", "The formation energy is relative to bcc Li, graphite and N₂ molecules.", "The gap in r²SCAN is typically 20 to 30% too narrow, by our tests."], "values": {"formation_energy_eV_per_atom": -0.765, "energy_above_hull_meV_per_atom": 0, "cohesive_energy_eV_per_atom": 4.83, "band_gap_eV": 4.06, "gap_is_direct": true, "least_direct_gap_eV": 4.06, "density_g_per_cm3": 1.54, "volume_Å3_per_atom": 11.64, "magnetic_order": "none", "dimensions_of_bonding": 3, "is_polar": false, "nearest_neighbours_Å": {"C–N": 1.23, "Li–N": 2.06}, "neighbours": {"Li": "4 N at 2.06 Å [LiN₄ tetrahedron, angles 102 to 125°]", "C": "2 N at 1.23 Å (180° apart)", "N": "1 C at 1.23 Å and 4 Li at 2.06 Å"}, "shortest_distances_of_other_pairs_Å": {"Li–Li": 2.59}, "lowest_mixture_of_other_formulas": [{"formula": "Li3CN2", "space_group": "P2_1/c", "share_of_atoms": 0.8, "formation_energy_eV_per_atom": -0.496, "structure_is_from": "the Materials Project"}, {"formula": "N2", "space_group": "Pa-3", "share_of_atoms": 0.133, "formation_energy_eV_per_atom": -0.016, "structure_is_from": "the Materials Project"}, {"formula": "C", "share_of_atoms": 0.067}], "energy_above_that_mixture_meV_per_atom": -366}, "measured": ["Measured at an unlisted temperature: a = 3.687 Å and c = 8.668 Å (Journal of the Chemical Society. Dalton Transactions, Inorganic Chemistry, page 1407, 1978; COD 4031435). The relaxed volume is 1.2% smaller. In the measured cell, the relaxed fractional coordinates put every atom within 0.01 Å of its measured place.", "Measured: density 1.51 g/cm³ (tetragonal).", "Measured: volume 11.78 Å³/atom (diffraction)."], "structure": {"cell": {"a": 3.656, "c": 8.705}, "sites": [["Li", "4d", 0, 0.5, 0.25], ["C", "2a", 0, 0, 0], ["N", "4e", 0, 0, 0.141]], "relaxed_in": "r²SCAN", "before_relaxation": {"source": "a measured one from the Crystallography Open Database", "space_group": "I4/mmm", "cell": {"a": 3.687, "c": 8.668}, "sites": [["Li", "4d", 0, 0.5, 0.25], ["C", "2a", 0, 0, 0], ["N", "4e", 0, 0, 0.1419]]}}, "notes_on_the_results": {"notes": ["Through its 4 N, Li shares edges with 4 Li, and corners with 4 Li (Li–N–Li 125°). That count leaves out C.", "Learned potentials relaxed some other structures of this formula and put them higher, and DFT didn't calculate them, so one may still be lower. The nearest are in space groups C2/m and P-1, and are estimated to lie about 45 and 65 meV per atom higher.", "The relaxed crystal is itself among the listed phases, one from the Materials Project, and the Materials Project or the COD lists a sample in its space group.", "No moments survive from a start with parallel spins.", "The band gap is direct, at the zone-boundary point k = (0, 0, 1). Here k is in the reciprocal axes of the conventional cell."]}, "run_times": {"relaxation_and_ground_state": ["r²SCAN single point, 2 runs (5 atoms): 4 s (147 k-points, spin-polarised) and 5 s (600 k-points) on 4 vCPUs (AMD EPYC).", "r²SCAN relaxation (5 atoms, 147 k-points, 6 steps): 6 s on 4 vCPUs (AMD EPYC).", "r²SCAN single point with band energies, 2 runs (5 atoms, 147 k-points): 3 s (bands at 3 k-points) and 5 s (bands at 99 k-points) on 4 vCPUs (AMD EPYC).", "Together these used 92 vCPU-seconds."]}}